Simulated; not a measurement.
{"material": "P4₂/mnm TaO₂(100) on P4₂/mnm RuO₂(100)", "family": "joints between two conductors", "design": {"substrate": "RuO2", "film": "TaO2", "fit": 1}, "method": "One abrupt interface between two stoichiometric slabs in vacuum, at 0 K, with the film strained to the substrate. Indices are on the axes of each space group's standard setting. Each crystal was relaxed beforehand in r²SCAN+rVV10 in VASP. The learned potential PET-MAD ranked its faces and endings, and with D3 chose the arrangement, and but for magnetic metals and some other magnets set the film's thinning and inner displacements and each slab's far face, which DFT holds as they are. r²SCAN+rVV10 in our DFT code (PAW, 480 eV, dipole correction) relaxed up to 6 Å on each side of the interface, and the same atoms of each slab alone, for up to three pairs of endings. The values are those of the pair with the highest work of separation less the cost of its two cuts, which is the potential's less what the bare slabs gain in DFT.", "check_against_measurements": {"summary": "The works were compared with published values for 30 pairs. The 6 pairs of solid elements, whose values rest on estimated surface energies, were 0.27 J/m² off (root mean square), but the 24 of a metal on a carbide, nitride or boride, mostly measured as liquid drops and then raised by 28% (the median by which the solid metals' calculated surface energies exceed their liquids' measured surface tensions), were 1.3 J/m² too high on average, and their differences hardly beat predicting none (1.15 against 1.26 J/m²). The work functions of 41 faces, nearly all of elements, were 0.31 eV off, and 0.11 eV too low on average. Works between other compounds, and the distance, are unchecked. About a fifth of the library was added after this comparison: most of its magnets, ordered alloys and semimetals, every crystal of over 24 atoms, and those with Pr, Nd or a noble gas.", "properties": {"work of separation": {"bar": "missed, with an error in a change of 1.18 J/m², against a bar of 0.45 and 1.44 for predicting no change", "least_change_taken_as_resolved": "1.45 J/m²"}, "contact potential": {"bar": "missed, with an error in a change of 0.41 eV, against a bar of 0.30 and 0.82 for predicting no change", "least_change_taken_as_resolved": "0.45 eV"}}}, "warnings": ["Nothing tests how far the two crystals would react in time, or whether this interface could be grown. Other faces, endings or oxygen contents can give very different values."], "caution": "Some of these results are doubtful; see the notes after them.", "substrate": {"formula": "RuO2", "space_group": "P4_2/mnm", "lattice_lengths_A": [4.469, 4.469, 3.11], "face": "(100)", "cells_in_the_ending": 1, "outer_planes_before_relaxing": "O, Ru at 0.9 Å, O at 1.7 Å, O at 2.2 Å", "on_the_relaxed_bare_face": "each element's outermost atom lies at a depth of 0.0 Å for O and 0.9 Å for Ru", "bare_work_function_eV": 5.78}, "film": {"formula": "TaO2", "space_group": "P4_2/mnm", "lattice_lengths_A": [4.948, 4.948, 2.853], "face": "(100)", "cells_in_the_ending": 1, "outer_planes_before_relaxing": "O, Ta at 1.1 Å, O at 2.1 Å, O at 2.5 Å", "on_the_relaxed_bare_face": "each element's outermost atom lies at a depth of 0.0 Å for O and 1.4 Å for Ta", "note": "The lattice lengths are the unstrained crystal's, and the bare levels the strained film's.", "bare_work_function_eV": 4.91}, "fit": "5 cells of TaO₂(100) on 5 of RuO₂(100), with [012] along [012], in 69.5 Å² and 165 atoms; the film is strained by +3.1% and −4.5% in the plane and +0.2% along its normal", "values": {"work_of_separation_J_per_m2": 3.58, "shortest_distance_across_A": 1.81, "contact_potential_eV": -0.87}, "standard_errors": {}, "definitions": {"work_of_separation_J_per_m2": "The energy to part the interface into two relaxed slabs, with the film still strained.", "shortest_distance_across_A": "The shortest distance between an atom of the substrate and one of the film.", "contact_potential_eV": "The film's work function less the substrate's, on the bare faces that join."}, "search": ["the learned potential PET-MAD, with D3's dispersion, relaxed 32 placings, and has a work of separation of 2.82 J/m² for this one", "RuO₂ ends, before relaxing and in one cell of its face, in O, Ru at 0.9 Å, O at 1.7 Å, O at 2.2 Å", "TaO₂ ends, before relaxing and in one cell of its face, in O, Ta at 1.1 Å, O at 2.1 Å, O at 2.5 Å"], "other_endings": [], "bonding": "shortest distance across 1.81 Å (Ta–O, the film's atom first); contacts within 1.17 times their covalent radii and 0.7 Å of both atoms' shortest: Ta–O 10.1 per nm² at 1.81–2.12 Å, O–Ru 7.2 per nm² at 2.06–2.19 Å, Ta–Ru 1.4 per nm² at 2.59 Å", "structure": {"cell_A": [[-6.22, 4.469, 0.0], [-3.11, -8.937, 0.0], [0.0, 0.0, 40.32]], "symbols": "O Ru O O Ru O O Ru O O Ru O O Ru O O Ru O O Ru O O Ru O O Ru O O Ru O O Ru O O Ru O O Ru O O Ru O O Ru O O Ru O O Ru O O Ru O O Ru O O Ru O O Ru O O Ru O O Ru O O Ru O O Ru O O Ru O O Ru O O Ru O O Ru O O Ru O O Ta O O Ta O O Ta O O Ta O O Ta O O Ta O O Ta O O Ta O O Ta O O Ta O O Ta O O Ta O O Ta O O Ta O O Ta O O Ta O O Ta O O Ta O O Ta O O Ta O O Ta O O Ta O O Ta O O Ta O O Ta O", "substrate_atoms": 90, "positions_from_the_learned_potential_A": [[-6.22, -2.88, 7.17], [-4.67, -2.31, 8.1], [-6.22, -1.34, 8.94], [-4.67, -3.6, 9.47], [-6.22, -4.46, 10.34], [-4.66, -0.86, 11.2], [-6.22, -3.1, 11.72], [-4.67, -2.23, 12.58], [-6.22, -1.36, 13.45], [-4.67, -3.6, 13.94], [-6.23, -4.46, 14.81], [-4.66, -0.86, 15.65], [-6.24, -3.09, 16.18], [-4.66, -2.23, 17.01], [-6.22, -1.36, 17.87], [-4.63, -3.61, 18.39], [-6.2, -4.38, 19.21], [-4.65, -0.99, 20.47], [-6.22, 1.59, 7.17], [-4.67, 2.16, 8.1], [-6.22, 3.13, 8.94], [-4.67, 0.87, 9.47], [-6.22, 0.01, 10.34], [-7.78, -5.33, 11.2], [-6.22, 1.37, 11.72], [-4.67, 2.23, 12.58], [-6.22, 3.1, 13.45], [-4.67, 0.87, 13.94], [-6.22, 0.01, 14.81], [-7.78, -5.32, 15.7], [-6.21, 1.36, 16.2], [-4.65, 2.26, 17.07], [-6.21, 3.06, 18.02], [-4.68, 0.85, 18.42], [-6.21, -0.03, 19.22], [-7.83, -5.07, 20.48], [-3.11, -2.88, 7.17], [-1.56, -2.31, 8.1], [-3.11, -1.34, 8.94], [-1.55, -3.6, 9.47], [-3.11, -4.46, 10.34], [-1.55, -0.86, 11.2], [-3.11, -3.1, 11.72], [-1.56, -2.23, 12.58], [-3.11, -1.36, 13.45], [-1.56, -3.6, 13.94], [-3.11, -4.46, 14.81], [-1.55, -0.86, 15.68], [-3.09, -3.08, 16.17], [-1.54, -2.23, 17.05], [-3.1, -1.37, 17.86], [-1.57, -3.57, 18.45], [-3.12, -4.48, 19.29], [-1.12, -0.75, 21.08], [-3.11, 1.59, 7.17], [-4.67, -6.78, 8.1], [-6.22, -5.8, 8.94], [-1.55, 0.87, 9.47], [-3.11, 0.01, 10.34], [-4.66, -5.33, 11.2], [-3.11, 1.37, 11.72], [-4.67, -6.7, 12.58], [-6.22, -5.83, 13.45], [-1.56, 0.87, 13.94], [-3.11, 0.01, 14.81], [-4.67, -5.29, 15.69], [-3.11, 1.4, 16.18], [-4.66, -6.66, 17.05], [-6.21, -5.84, 17.98], [-1.51, 0.86, 18.4], [-3.06, 0.03, 19.1], [-4.33, -5.85, 20.26], [-3.11, -7.35, 7.17], [-7.78, -2.31, 8.1], [-3.11, -5.8, 8.94], [-7.78, -3.6, 9.47], [-3.11, -8.93, 10.34], [-7.78, -0.86, 11.2], [-3.11, -7.57, 11.72], [-7.78, -2.23, 12.58], [-3.11, -5.83, 13.45], [-7.78, -3.6, 13.94], [-3.11, -8.93, 14.81], [-7.77, -0.85, 15.66], [-3.11, -7.52, 16.15], [-7.79, -2.21, 17.04], [-3.11, -5.79, 17.92], [-7.84, -3.61, 18.42], [-0.05, -0.04, 19.32], [-7.87, -0.76, 20.38], [-2.07, 1.06, 33.15], [-5.16, -6.45, 31.83], [-5.46, 0.52, 31.06], [-3.43, 2.3, 30.54], [-4.23, 0.72, 29.43], [-5.68, 1.81, 28.43], [-2.84, 0.92, 28.07], [-5.18, -6.44, 26.97], [-5.67, 0.48, 25.91], [-3.52, 2.26, 25.62], [-4.25, 0.72, 24.43], [-5.84, 1.81, 23.58], [-2.82, 0.86, 23.13], [-5.09, -6.34, 21.88], [-6.02, 0.91, 21.09], [-5.8, -5.19, 33.15], [-5.78, -3.77, 31.83], [-6.08, 3.21, 31.06], [-7.17, -3.96, 30.54], [-4.85, 3.4, 29.43], [-0.08, 0.02, 28.43], [-6.57, -5.33, 28.07], [-5.8, -3.75, 26.97], [-6.29, 3.22, 25.91], [-7.21, -4.0, 25.49], [-4.88, 3.25, 24.52], [-8.76, -4.36, 23.19], [-6.7, -5.76, 23.02], [-7.08, -4.1, 21.91], [-2.73, -2.73, 21.09], [-1.44, -1.62, 33.15], [-1.43, -0.19, 31.83], [-4.84, -2.16, 31.06], [-2.81, -0.38, 30.54], [-3.61, -1.97, 29.43], [-5.06, -0.88, 28.43], [-2.22, -1.76, 28.07], [-1.45, -0.18, 26.97], [-5.05, -2.14, 25.96], [-2.93, -0.37, 25.69], [-3.66, -1.9, 24.56], [-4.77, -0.89, 23.04], [-2.19, -1.55, 23.32], [-3.12, -0.56, 21.62], [-6.42, -2.8, 20.61], [-7.04, 0.17, 33.15], [-7.02, 1.6, 31.83], [-4.21, -4.84, 31.06], [-2.19, -3.06, 30.54], [-2.99, -4.65, 29.43], [-4.44, -3.56, 28.43], [-1.6, -4.44, 28.07], [-7.05, 1.61, 26.97], [-4.37, -4.91, 25.96], [-2.28, -3.09, 25.56], [-2.82, -4.69, 24.35], [-4.23, -3.5, 23.78], [-1.53, -4.36, 22.98], [-1.09, -2.55, 22.0], [-5.23, -4.45, 21.9], [-6.42, -2.51, 33.15], [-6.4, -1.09, 31.83], [-3.59, -7.52, 31.06], [-7.79, -1.27, 30.54], [-8.59, -2.86, 29.43], [-3.82, -6.24, 28.43], [-7.19, -2.65, 28.07], [-6.43, -1.07, 26.97], [-3.8, -7.56, 25.82], [-7.81, -1.32, 25.58], [-8.63, -2.82, 24.5], [-3.69, -6.3, 23.23], [-7.2, -2.41, 22.95], [-6.42, -1.09, 21.57], [-2.99, 1.22, 20.78]], "relaxed_positions_A": [[-6.22, -2.88, 7.17], [-4.67, -2.31, 8.1], [-6.22, -1.34, 8.94], [-4.67, -3.6, 9.47], [-6.22, -4.46, 10.34], [-4.66, -0.86, 11.2], [-6.22, -3.1, 11.72], [-4.67, -2.23, 12.58], [-6.22, -1.36, 13.45], [-4.67, -3.6, 13.94], [-6.23, -4.47, 14.8], [-4.66, -0.88, 15.67], [-6.26, -3.12, 16.18], [-4.67, -2.27, 17.01], [-6.22, -1.39, 17.86], [-4.63, -3.58, 18.43], [-6.25, -4.38, 19.22], [-4.57, -1.01, 20.38], [-6.22, 1.59, 7.17], [-4.67, 2.16, 8.1], [-6.22, 3.13, 8.94], [-4.67, 0.87, 9.47], [-6.22, 0.01, 10.34], [-7.78, -5.33, 11.2], [-6.22, 1.37, 11.72], [-4.67, 2.23, 12.58], [-6.22, 3.1, 13.45], [-4.67, 0.87, 13.94], [-6.22, -0.0, 14.8], [-7.79, -5.33, 15.7], [-6.2, 1.36, 16.18], [-4.66, 2.26, 17.06], [-6.22, 3.06, 17.99], [-4.65, 0.85, 18.39], [-6.15, -0.06, 19.21], [-7.84, -5.24, 20.4], [-3.11, -2.88, 7.17], [-1.56, -2.31, 8.1], [-3.11, -1.34, 8.94], [-1.55, -3.6, 9.47], [-3.11, -4.46, 10.34], [-1.55, -0.86, 11.2], [-3.11, -3.1, 11.72], [-1.56, -2.23, 12.58], [-3.11, -1.36, 13.45], [-1.56, -3.6, 13.94], [-3.11, -4.47, 14.79], [-1.54, -0.88, 15.7], [-3.09, -3.13, 16.17], [-1.53, -2.27, 17.05], [-3.1, -1.42, 17.81], [-1.53, -3.63, 18.46], [-3.09, -4.39, 19.35], [-1.14, -0.98, 20.96], [-3.11, 1.59, 7.17], [-4.67, -6.78, 8.1], [-6.22, -5.8, 8.94], [-1.55, 0.87, 9.47], [-3.11, 0.01, 10.34], [-4.66, -5.33, 11.2], [-3.11, 1.37, 11.72], [-4.67, -6.7, 12.58], [-6.22, -5.83, 13.45], [-1.56, 0.87, 13.94], [-3.1, -0.0, 14.82], [-4.67, -5.3, 15.68], [-3.09, 1.4, 16.17], [-4.66, -6.62, 17.04], [-6.22, -5.84, 17.96], [-1.49, 0.89, 18.35], [-2.99, 0.0, 19.01], [-3.34, -7.49, 20.82], [-3.11, -7.35, 7.17], [-7.78, -2.31, 8.1], [-3.11, -5.8, 8.94], [-7.78, -3.6, 9.47], [-3.11, -8.93, 10.34], [-7.78, -0.86, 11.2], [-3.11, -7.57, 11.72], [-7.78, -2.23, 12.58], [-3.11, -5.83, 13.45], [-7.78, -3.6, 13.94], [-3.12, -8.93, 14.82], [-7.78, -0.86, 15.68], [-3.13, -7.52, 16.16], [-7.81, -2.21, 17.06], [-3.13, -5.77, 17.99], [-7.85, -3.59, 18.4], [-0.07, -0.02, 19.34], [-7.74, -0.83, 20.36], [-1.93, 0.89, 33.04], [-5.02, -6.62, 31.71], [-5.32, 0.35, 30.94], [-3.3, 2.13, 30.43], [-4.09, 0.55, 29.31], [-5.55, 1.64, 28.32], [-2.7, 0.76, 27.95], [-5.04, -6.6, 26.85], [-5.54, 0.3, 25.75], [-3.36, 2.09, 25.49], [-4.11, 0.55, 24.34], [-5.59, 1.72, 23.43], [-2.67, 0.74, 23.01], [-4.72, -6.78, 21.74], [-5.88, 0.84, 21.05], [-5.66, -5.36, 33.04], [-5.64, -3.94, 31.71], [-5.94, 3.04, 30.94], [-7.03, -4.13, 30.43], [-4.72, 3.23, 29.31], [0.05, -0.15, 28.32], [-6.44, -5.5, 27.95], [-5.67, -3.92, 26.85], [-6.12, 3.04, 25.79], [-7.01, -4.14, 25.42], [-4.7, 3.16, 24.38], [-8.55, -4.54, 23.0], [-6.25, -5.61, 23.02], [-6.89, -4.33, 21.75], [-2.73, -2.95, 20.95], [-1.31, -1.79, 33.04], [-1.29, -0.36, 31.71], [-4.7, -2.33, 30.94], [-2.68, -0.55, 30.43], [-3.47, -2.14, 29.31], [-4.93, -1.05, 28.32], [-2.08, -1.93, 27.95], [-1.31, -0.35, 26.85], [-4.94, -2.3, 25.77], [-2.78, -0.53, 25.56], [-3.53, -2.1, 24.44], [-4.64, -1.03, 22.97], [-2.07, -1.67, 23.18], [-3.04, -0.66, 21.51], [-6.11, -2.91, 20.67], [-6.91, -0.0, 33.04], [-6.89, 1.43, 31.71], [-4.08, -5.01, 30.94], [-2.05, -3.23, 30.43], [-2.85, -4.82, 29.31], [-4.3, -3.73, 28.32], [-1.46, -4.61, 27.95], [-6.91, 1.44, 26.85], [-4.2, -5.05, 25.83], [-2.15, -3.25, 25.43], [-2.76, -4.89, 24.31], [-4.04, -3.69, 23.48], [-1.36, -4.52, 22.94], [-1.1, -2.77, 21.86], [-4.97, -5.15, 20.82], [-6.28, -2.68, 33.04], [-6.27, -1.26, 31.71], [-3.46, -7.69, 30.94], [-7.65, -1.44, 30.43], [-8.45, -3.03, 29.31], [-3.68, -6.41, 28.32], [-7.06, -2.82, 27.95], [-6.29, -1.24, 26.85], [-3.67, -7.73, 25.72], [-7.7, -1.53, 25.51], [-8.45, -3.05, 24.4], [-3.63, -6.43, 23.36], [-7.05, -2.61, 22.88], [-6.33, -1.21, 21.55], [-2.97, 1.14, 20.73]], "largest_force_eV_per_A": 0.052}, "notes_on_the_results": {"warnings": ["The joined cell has rearranged, moving an atom of O in RuO₂ by 2.6 Å and an atom of O in TaO₂ by 3.2 Å, and another search could end elsewhere.", "The crystals have begun to react or mix, and the values include that. These atoms have lost at least half of their shortest bonds to their own crystal, and are bonded to the other: 2 O of RuO₂ (from Ru to Ta).", "Alone, the slab of TaO₂ has rearranged, moving an atom of O by 1.3 Å. Its bare levels are that slab's, and the work is measured against it."]}, "run_times": ["structure search with the learned potential PET-MAD and D3 (165 atoms): 633 s on 16 vCPUs (AMD EPYC).", "r²SCAN+rVV10 relaxation of a slab in our DFT code, 3 runs (75 to 165 atoms): 73 to 621 s each on 16 vCPUs (AMD EPYC).", "r²SCAN+rVV10 single point of a slab in our DFT code, 3 runs (75 to 165 atoms): 40 to 446 s each on 16 vCPUs (AMD EPYC)."]}